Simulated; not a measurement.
{"formula": "MnGa2TeSe3", "space_group": "P1", "property": "surface energy and band edges", "of": {"face": "(1 0 0)", "terminations": ["Te, with Ga at 0.67 Å beneath it as cut", "Se, with Mn at 0.79 Å beneath it as cut"]}, "method": {"name": "r²SCAN+rVV10 on a slab", "program": "dft"}, "notes": ["The cut breaks 2.8 Ga–Se (2.43 Å) and 2.8 Mn–Te (2.72 Å) bonds per nm², for the two new faces together.", "The slab's two sides differ, so its energy and stress are their means, and any pair of numbers is in the order of the terminations.", "The slab is bare and stoichiometric. A learned potential (PET-OMat) chose its cut.", "The values leave out spin–orbit coupling.", "The remaining notes are on the crystal's structure and ground state.", "Without a U, the gap in r²SCAN+rVV10 of a compound with moments on an open d shell can be several times too narrow.", "r²SCAN+rVV10 can choose the wrong magnetic order, or give one to a crystal that really has none."], "caution": "Some of these results are doubtful; see the notes after them.", "values": {"mean_surface_energy_J_per_m2": null, "ionisation_energy_eV": null, "electron_affinity_eV": null}, "structure": {"cell": {"a": 5.723, "b": 5.824, "c": 6.787, "alpha": 113.96, "beta": 114.34, "gamma": 90.85}, "sites": [["Mn", "1a", 0, 0, 0], ["Ga", "1a", 0.5281, 0.4875, 0.012], ["Ga", "1a", 0.7842, 0.2587, 0.5209], ["Te", "1a", 0.3974, 0.8602, 0.2925], ["Se", "1a", 0.156, 0.1219, 0.7491], ["Se", "1a", 0.626, 0.6048, 0.7459], ["Se", "1a", 0.9085, 0.3944, 0.2776]], "relaxed_in": "r²SCAN+rVV10", "starting_structure": "a calculated one from the Open Quantum Materials Database", "slab": {"atoms": 42, "thickness_A": 30.5, "surface_cell": {"a": 5.82, "b": 6.79, "gamma": 114.0}}}, "ground_state": {"method": "r²SCAN+rVV10", "program": "dft", "energy_above_hull_meV_per_atom": 15, "magnetic_order": "antiferromagnetic"}, "notes_on_the_results": {"notes": ["As cut, the slab has an electric field inside, from a polar cut or from charge that passes between its sides, and it wasn't relaxed. Another termination of this face needn't have one. Such a field tilts a slab's levels, and makes its energy depend on its thickness. So its figures are unreliable, and none is given as a value."], "on_the_method": {"known_error": "None applies, since it gives no value."}}, "run_times": {"this_property": ["The learned potential PET-OMat, first guess at the structure, which DFT may not use (14 atoms): 13 s on 4 vCPUs (AMD EPYC).", "The learned potential PET-OMat, screening and relaxations of candidate slabs, 6 runs (at most 96 atoms): from 70 s (1 face) to 4.6 min (14 faces) on 16 vCPUs (AMD EPYC), summing to 13 min.", "r²SCAN+rVV10 single point, 35 runs (spin-polarised): from 14 s (14 atoms, 30 k-points) to 10 min (70 atoms, 40 k-points, cell with vacuum) on 16 vCPUs (AMD EPYC), summing to 1.8 h.", "r²SCAN+rVV10 relaxation in a fixed cell, 2 runs (spin-polarised, cell with vacuum, 10 steps): 74 s (28 atoms, 6 k-points) and 2.7 min (42 atoms, 8 k-points) on 16 vCPUs (AMD EPYC).", "r²SCAN+rVV10 single point with band energies, 2 runs (spin-polarised): 12 s (14 atoms, 24 k-points, bands at 1 k-point) and 3.6 min (42 atoms, 15 k-points, bands at 22 k-points, cell with vacuum) on 16 vCPUs (AMD EPYC).", "HSE06 single point with band energies (14 atoms, 24 k-points, bands at 5 k-points, spin-polarised): 89 s on 16 vCPUs (AMD EPYC).", "HSE06 single point (28 atoms, 6 k-points, spin-polarised, cell with vacuum): 3.8 min on 16 vCPUs (AMD EPYC).", "Together these used 36 vCPU-hours.", "These runs were for 10 cuts of its faces together."]}}